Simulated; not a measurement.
{"formula": "ZrWSi", "space_group": "Pnma", "property": "orbital make-up of the electronic states", "method": {"name": "r²SCAN, with Löwdin's projections of the states", "program": "our DFT code", "known_error": "In our tests on 61 crystals, our DFT code and VASP agreed within 0.05 eV on a centre and 1 point on a share nine times in ten, but another choice of orbitals often changes a share by 10 to 60% of itself, and typically moves a centre by 0.1 eV, or by 0.3 for an early metal's d and 0.7 for a metal's p."}, "notes": ["Our DFT code projects the states on free atoms' orbitals, made orthogonal by Löwdin's method, and our own script averages over energy, so counts and shares are approximate.", "A shell's centre is the mean energy of the middle 80% of its filled states, over all its element's atoms, and its marks are the means around their 10% and 90% points. Its count includes its share of the bonds, so a formally empty shell has one too.", "Energies are from the Fermi level, and states are counted down to −17 eV. A shell may have gaps between its marks, so its centre is a mean and needn't be a level. Weight in a distant band can pull a mark far out, and the centre too.", "Densities of states are of both spins, and are converged to about 5%, except beside narrow peaks and in dips. Those at the Fermi level are averaged over about 0.1 eV, so beside a steep edge they take in its tail.", "The rest of the states lies in shells that aren't named, such as most elements' outer s, or in no orbital, as between the atoms. Most metals' empty p shells aren't projected on, so their neighbours' counts and shares take in part of that weight.", "These states are calculated without spin–orbit coupling, which would split W 5d."], "values": {"filled_shells": {"Zr 4d": {"electrons_per_atom": 3.2, "centre_eV": -2.55, "lower_mark_eV": -6.3, "upper_mark_eV": -0.8}, "W 5d": {"electrons_per_atom": 5.1, "centre_eV": -2.87, "lower_mark_eV": -5.7, "upper_mark_eV": -1.1}, "Si 3p": {"electrons_per_atom": 2.9, "centre_eV": -3.78, "lower_mark_eV": -5.8, "upper_mark_eV": -1.8}}, "states_at_the_fermi_level_per_eV_per_atom": 0.36, "mean_states_per_eV_per_atom_in_ranges_from_the_fermi_level": {"−1.5 to 0 eV": 0.4, "−0.3 to 0 eV": 0.36, "0 to 0.3 eV": 0.37, "0 to 1.5 eV": 0.61}, "shares_at_the_fermi_level_percent": {"W 5d": 44, "Zr 4d": 43, "Si 3p": 7, "the rest": 6}, "states_at_the_fermi_level_per_eV_per_atom_of_its_element": {"Zr 4d": 0.47, "W 5d": 0.48, "Si 3p": 0.078}}, "structure": {"cell": {"a": 6.951, "b": 3.544, "c": 8.202}, "sites": [["Zr", "4c", 0.0407, 0.25, 0.167], ["W", "4c", 0.1305, 0.25, 0.5591], ["Si", "4c", 0.2573, 0.25, 0.8598]], "relaxed_in": "r²SCAN", "starting_structure": "a calculated one, made by putting other elements into a structure from the Materials Project or the Crystallography Open Database and relaxing it with the learned potential PET-OMat"}, "ground_state": {"method": "r²SCAN", "program": "our DFT code", "energy_above_hull_meV_per_atom": 0, "magnetic_order": "none"}, "notes_on_the_results": {"notes": ["Within 1.5 eV of the Fermi level the density of states, per eV and atom and averaged over about 0.1 eV, is highest (1.04) at the lower end of that range. Within 1.5 eV of the Fermi level it is lowest (0.18) at −0.55 eV."]}, "run_times": {"this_property": ["Our DFT code, r²SCAN single point with density of states (12 atoms, 250 k-points, 1,520-point k-mesh for the density of states): 31 s on 16 vCPUs (AMD EPYC)."]}}